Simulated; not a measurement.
{"formula": "Eu2(C4O4)2(C2O4)·4H2O", "space_group": "P2_1/c", "property": "electric field gradients and quadrupole couplings", "method": {"name": "r²SCAN+rVV10", "program": "dft", "known_error": "In our tests on 74 crystals, none a known magnet or with a U, 83 quadrupole couplings lay typically 10% from the measured ones, but small ones can be far off, and in four salts with nearly degenerate d orbitals Fe's Mössbauer splittings were mostly 1.6 to 3 times too large."}, "notes": ["The gradients are for atoms at rest. Vzz is the tensor's principal value of largest size. A coupling is the size of eQVzz/h, for the isotope's tabulated quadrupole moment Q (Stone, IAEA, INDC(NDS)-0833, 2021). A site's number counts its element's sites in the structure's order.", "Spin–orbit coupling is left out, which can move the gradients at and beside Eu. In our tests it moved some heavy elements' by next to nothing, and Bi's in Bi₂Se₃ by over half.", "The gradients are those of the magnetic state, whose order, uneven filling of the orbitals or slight distortion can give a site a gradient or an asymmetry that the structure's symmetry forbids. Where it makes a site's atoms differ, the largest is given. An NQR line leaves out the hyperfine field of that order, which would split it.", "Our tests had no ²H. Where water or a CH₃, NH₃ or NH₄ group turns, a measured coupling is an average, and can be far smaller.", "The remaining notes are on the crystal's structure and ground state.", "r²SCAN puts Eu's filled 4f levels too high, which narrows the gap of a compound of divalent Eu or closes it, and its volume can be 5% too small. It also binds trivalent Eu too weakly, by about 0.6 eV for each Eu atom beyond its usual error, in our test against measurement.", "Beside the open 4f shell of trivalent Ce, Eu or Yb, the gap in r²SCAN+rVV10 usually opens at the 4f levels, and was 4 to 8 times too narrow in our tests on five oxides.", "r²SCAN+rVV10 can choose the wrong magnetic order, or give one to a crystal that really has none."], "caution": "Some of these results are doubtful; see the notes after them.", "structure": {"cell": {"a": 9.633, "b": 9.622, "c": 9.932, "beta": 119.43}, "sites": [["Eu", "4e", 0.2327, 0.0579, 0.3681], ["H", "4e", -0.0171, 0.1292, 0.0436], ["H", "4e", 0.043, 0.7344, 0.3545], ["H", "4e", 0.1617, 0.1225, 0.8593], ["H", "4e", 0.2409, 0.1723, 0.0351], ["C", "4e", 0.0694, 0.0162, 0.5827], ["C", "4e", 0.2922, 0.6464, 0.6502], ["C", "4e", 0.3279, 0.7474, 0.0656], ["C", "4e", 0.4509, 0.6588, 0.7815], ["C", "4e", 0.4919, 0.7351, 0.2003], ["O", "4e", 0.0351, 0.0106, 0.6901], ["O", "4e", 0.0409, 0.1823, 0.1399], ["O", "4e", 0.1755, 0.5732, 0.63], ["O", "4e", 0.2022, 0.0443, 0.5971], ["O", "4e", 0.2054, 0.2018, 0.9296], ["O", "4e", 0.2486, 0.6907, 0.9371], ["O", "4e", 0.3874, 0.1642, 0.263], ["O", "4e", 0.4875, 0.1011, 0.5902]], "relaxed_in": "r²SCAN+rVV10", "starting_structure": "a measured one from the Crystallography Open Database"}, "values": {"sites": {"Eu": {"Vzz_1e21_V_per_m2": null}, "H1": {"Vzz_1e21_V_per_m2": 3.39, "asymmetry": 0.15, "isotope": "2H", "quadrupole_coupling_size_MHz": 0.234, "highest_NQR_line_MHz": 0.184}, "H2": {"Vzz_1e21_V_per_m2": 3.64, "asymmetry": 0.13, "isotope": "2H", "quadrupole_coupling_size_MHz": 0.252, "highest_NQR_line_MHz": 0.197}, "H3": {"Vzz_1e21_V_per_m2": 3.5, "asymmetry": 0.14, "isotope": "2H", "quadrupole_coupling_size_MHz": 0.242, "highest_NQR_line_MHz": 0.19}, "H4": {"Vzz_1e21_V_per_m2": 3.86, "asymmetry": 0.12, "isotope": "2H", "quadrupole_coupling_size_MHz": 0.267, "highest_NQR_line_MHz": 0.208}, "C1": {"Vzz_1e21_V_per_m2": 3.71, "asymmetry": 0.26}, "C2": {"Vzz_1e21_V_per_m2": 3.33, "asymmetry": 0.57}, "C3": {"Vzz_1e21_V_per_m2": 3.13, "asymmetry": 0.33}, "C4": {"Vzz_1e21_V_per_m2": 3.38, "asymmetry": 0.45}, "C5": {"Vzz_1e21_V_per_m2": 3.31, "asymmetry": 0.31}, "O1": {"Vzz_1e21_V_per_m2": -10.9, "asymmetry": 0.72, "Vzz_axis": "at 88° to its shortest bond (to C)", "isotope": "17O", "quadrupole_coupling_size_MHz": 6.76, "highest_NQR_line_MHz": 1.87}, "O2": {"Vzz_1e21_V_per_m2": -13.7, "asymmetry": 0.76, "Vzz_axis": "at 86° to the line to its nearest atom, an H", "isotope": "17O", "quadrupole_coupling_size_MHz": 8.47, "highest_NQR_line_MHz": 2.33}, "O3": {"Vzz_1e21_V_per_m2": 9.88, "asymmetry": 0.96, "Vzz_axis": "towards a neighbouring C", "isotope": "17O", "quadrupole_coupling_size_MHz": 6.12, "highest_NQR_line_MHz": 1.63}, "O4": {"Vzz_1e21_V_per_m2": -12.7, "asymmetry": 0.4, "Vzz_axis": "at 86° to its shortest bond (to C)", "isotope": "17O", "quadrupole_coupling_size_MHz": 7.87, "highest_NQR_line_MHz": 2.29}, "O5": {"Vzz_1e21_V_per_m2": -14.5, "asymmetry": 0.76, "Vzz_axis": "at 90° to the line to its nearest atom, an H", "isotope": "17O", "quadrupole_coupling_size_MHz": 8.98, "highest_NQR_line_MHz": 2.47}, "O6": {"Vzz_1e21_V_per_m2": -11.1, "asymmetry": 0.8, "Vzz_axis": "at 90° to its shortest bond (to C)", "isotope": "17O", "quadrupole_coupling_size_MHz": 6.86, "highest_NQR_line_MHz": 1.88}, "O7": {"Vzz_1e21_V_per_m2": -11.1, "asymmetry": 0.72, "Vzz_axis": "at 90° to its shortest bond (to C)", "isotope": "17O", "quadrupole_coupling_size_MHz": 6.86, "highest_NQR_line_MHz": 1.9}, "O8": {"Vzz_1e21_V_per_m2": -10.6, "asymmetry": 0.85, "Vzz_axis": "at 90° to its shortest bond (to C)", "isotope": "17O", "quadrupole_coupling_size_MHz": 6.54, "highest_NQR_line_MHz": 1.77}}}, "ground_state": {"method": "r²SCAN+rVV10", "program": "dft", "energy_above_hull_meV_per_atom": 170, "magnetic_order": "ferromagnetic", "kind_of_order_is_decided_in_this_method": false}, "notes_on_the_results": {"notes": ["In 10²¹ V/m², Vzz comes out as +8.6 (asymmetry 0.81) at Eu. That isn't given as a value, since the f shell isn't half full, and this calculation can't be relied on for which of its orbitals are filled.", "By Löwdin's projections, O2's p orbital along the axis of Vzz holds 1.91 electrons, and the two across it 1.56 each on average; O4's p orbital along the axis of Vzz holds 1.81 electrons, and the two across it 1.49 each on average; O5's p orbital along the axis of Vzz holds 1.93 electrons, and the two across it 1.56 each on average. These counts move charge from anions to cations, so they compare only between sites with like neighbours, and to about 0.03 electron. In our tests such counts followed large changes of a gradient, but not always those of about 10%.", "Where the asymmetry is near 1, Vzz's sign and axis say little.", "The remaining notes are on the crystal's structure and ground state.", "Its Eu has a moment of about 6 μB, which marks it as trivalent, or nearly so. The real trivalent ion has no moment in its ground state, since its orbital moment, which is left out here, cancels its spin. r²SCAN+rVV10 also puts its one empty majority-spin 4f level at or just above the Fermi level, which closes any real gap or makes it far too narrow.", "The magnetic order is undecided, since the lowest states are too close to rank with confidence."]}, "run_times": {"this_property": ["r²SCAN+rVV10 single point with electric field gradients (72 atoms, 64 k-points, spin-polarised): 6.4 min on 16 vCPUs (AMD EPYC).", "r²SCAN+rVV10 single point (72 atoms, 64 k-points, spin-polarised): 10 min on 16 vCPUs (AMD EPYC).", "Together these used 4.4 vCPU-hours."]}}